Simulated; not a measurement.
{"formula": "Ni6AlAs", "space_group": "P4/mmm", "property": "Bader charges", "method": {"name": "r²SCAN, with Bader's analysis of the density", "program": "our DFT code", "known_error": "In our tests on over 100 crystals, our DFT code's and VASP's mean charges of an element differed by 0.01 e in the median, and by about 0.3 e at most, in perchlorates, where our DFT code's match a calculation with all the electrons."}, "notes": ["Sites are numbered by element in the order of the structure's list, and are given only where an element's atoms differ by 0.05 e or more.", "A Bader charge is not an oxidation state: in a salt it's usually smaller, and in an alloy it also counts how the atoms share the space.", "Our own script averages the atoms' charges, and gives any maximum of the density on a bond between two like atoms of a non-metal or metalloid to those atoms.", "Electrons between the atoms, as in an electride, count as an atom's unless the density has a maximum there."], "caution": "The crystal's structure or ground state is in some doubt; see the notes after the results.", "values": {"mean_charges_e": {"Ni": -0.32, "Al": 2.04, "As": -0.14}, "charges_of_unlike_sites_e": {"Ni1": -0.64, "Ni2": 0.02, "Ni3": -0.32}, "mean_basin_volumes_Å3": {"Ni": 11.6, "Al": 5.0, "As": 13.7}}, "structure": {"cell": {"a": 3.523, "c": 7.105}, "sites": [["Ni", "1a", 0, 0, 0], ["Ni", "1b", 0, 0, 0.5], ["Ni", "4i", 0, 0.5, 0.2504], ["Al", "1c", 0.5, 0.5, 0], ["As", "1d", 0.5, 0.5, 0.5]], "relaxed_in": "r²SCAN", "starting_structure": "a calculated one, made by putting other elements into a structure from the Materials Project or the Crystallography Open Database and relaxing it with the learned potential PET-OMat"}, "ground_state": {"method": "r²SCAN", "program": "our DFT code", "energy_above_hull_meV_per_atom": 28, "magnetic_order": "antiferromagnetic", "kind_of_order_is_decided_in_this_method": false}, "notes_on_the_results": {"notes": ["The remaining notes are on the crystal's structure and ground state.", "The magnetic order is undecided, since the lowest states are too close to rank with confidence. Only some starts reach its moments, and DFT often gives such a metal moments that the real one lacks, so this one's may not be real."]}, "run_times": {"this_property": ["Our DFT code, r²SCAN single point with Bader charges (16 atoms, 484 k-points, spin-polarised): 33 s on 16 vCPUs (AMD EPYC)."]}}